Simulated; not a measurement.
{"material": "P6₃/mcm Hf₅Al₃N(10-10) on P-6m2 WC(10-11)", "family": "joints between two conductors", "design": {"substrate": "WC", "film": "Hf5Al3N", "fit": 1}, "method": "One abrupt interface between two stoichiometric slabs in vacuum, at 0 K, with the film strained to the substrate. Indices are on the axes of each space group's standard setting. Each crystal was relaxed beforehand in r²SCAN+rVV10 in VASP. The learned potential PET-MAD ranked its faces and endings, and with D3 chose the arrangement, and but for magnetic metals and some other magnets set the film's thinning and inner displacements and each slab's far face, which DFT holds as they are. r²SCAN+rVV10 in our DFT code (PAW, 480 eV, dipole correction) relaxed up to 6 Å on each side of the interface, and the same atoms of each slab alone, for up to three pairs of endings. The values are those of the pair with the highest work of separation less the cost of its two cuts, which is the potential's less what the bare slabs gain in DFT.", "check_against_measurements": {"summary": "The works were compared with published values for 30 pairs. The 6 pairs of solid elements, whose values rest on estimated surface energies, were 0.27 J/m² off (root mean square), but the 24 of a metal on a carbide, nitride or boride, mostly measured as liquid drops and then raised by 28% (the median by which the solid metals' calculated surface energies exceed their liquids' measured surface tensions), were 1.3 J/m² too high on average, and their differences hardly beat predicting none (1.15 against 1.26 J/m²). The work functions of 41 faces, nearly all of elements, were 0.31 eV off, and 0.11 eV too low on average. Works between other compounds, and the distance, are unchecked. About a fifth of the library was added after this comparison: most of its magnets, ordered alloys and semimetals, every crystal of over 24 atoms, and those with Pr, Nd or a noble gas.", "properties": {"work of separation": {"bar": "missed, with an error in a change of 1.18 J/m², against a bar of 0.45 and 1.44 for predicting no change", "least_change_taken_as_resolved": "1.45 J/m²"}, "contact potential": {"bar": "missed, with an error in a change of 0.41 eV, against a bar of 0.30 and 0.82 for predicting no change", "least_change_taken_as_resolved": "0.45 eV"}}}, "warnings": ["Nothing tests how far the two crystals would react in time, or whether this interface could be grown. Other faces, endings or oxygen contents can give very different values."], "caution": "Some of these results are doubtful; see the notes after them.", "substrate": {"formula": "WC", "space_group": "P-6m2", "lattice_lengths_A": [2.905, 2.905, 2.833], "face": "(10-11)", "cells_in_the_ending": 1, "outer_planes_before_relaxing": "W, C at 0.3 Å, W at 1.9 Å, C at 2.2 Å", "on_the_relaxed_bare_face": "each element's outermost atom lies at a depth of 0.0 Å for W and 0.2 Å for C", "bare_work_function_eV": 4.21}, "film": {"formula": "Hf5Al3N", "space_group": "P6_3/mcm", "lattice_lengths_A": [8.031, 8.031, 5.629], "face": "(10-10)", "cells_in_the_ending": 1, "outer_planes_before_relaxing": "Al₂, Hf₂ at 0.5 Å, Hf₂ at 1.2 Å, Hf₂Al₂N₂ at 2.8 Å", "on_the_relaxed_bare_face": "each element's outermost atom lies at a depth of 0.0 Å for Al, 0.5 Å for Hf and 2.9 Å for N", "note": "The lattice lengths are the unstrained crystal's, and the bare levels the strained film's.", "bare_work_function_eV": 4.63}, "fit": "2 cells of Hf₅Al₃N(10-10) on 8 of WC(10-11), with [1-210] along [11-2-3], in 88.0 Å² and 184 atoms; the film is strained by +1.1% and −3.7% in the plane and +1.2% along its normal", "values": {"work_of_separation_J_per_m2": 3.8, "shortest_distance_across_A": 2.06, "contact_potential_eV": 0.42}, "standard_errors": {}, "definitions": {"work_of_separation_J_per_m2": "The energy to part the interface into two relaxed slabs, with the film still strained.", "shortest_distance_across_A": "The shortest distance between an atom of the substrate and one of the film.", "contact_potential_eV": "The film's work function less the substrate's, on the bare faces that join."}, "search": ["the learned potential PET-MAD, with D3's dispersion, relaxed 32 placings, and has a work of separation of 4.39 J/m² for this one", "WC ends, before relaxing and in one cell of its face, in W, C at 0.3 Å, W at 1.9 Å, C at 2.2 Å", "Hf₅Al₃N ends, before relaxing and in one cell of its face, in Al₂, Hf₂ at 0.5 Å, Hf₂ at 1.2 Å, Hf₂Al₂N₂ at 2.8 Å"], "other_endings": [], "bonding": "shortest distance across 2.06 Å (Al–C, the film's atom first); contacts within 1.17 times their covalent radii and 0.7 Å of both atoms' shortest: Al–C 3.4 per nm² at 2.06–2.21 Å, Hf–C 4.5 per nm² at 2.43–2.54 Å, Al–W 10.2 per nm² at 2.58–2.78 Å, Hf–W 14.8 per nm² at 2.72–3.32 Å", "structure": {"cell_A": [[-2.905, 7.577, 0.0], [-10.167, -3.789, 0.0], [0.0, 0.0, 40.32]], "symbols": "C W C W C W C W C W C W C W C W C W C W C W C W C W C W C W C W C W C W C W C W C W C W C W C W C W C W C W C W C W C W C W C W C W C W C W C W C W C W C W C W C W C W C W C W C W C W C W C W C W C W C W C W C W C W C W C W Al Al Hf Hf Hf Hf Hf Hf Al Al N N Hf Hf Hf Hf Al Al Al Al Hf Hf Hf Hf Hf Hf Al Al N N Hf Hf Hf Hf Al Al Al Al Hf Hf Hf Hf Hf Hf Al Al N N Hf Hf Hf Hf Al Al Al Al Hf Hf Hf Hf Hf Hf Al Al N N Hf Hf Hf Hf Al Al", "substrate_atoms": 112, "positions_from_the_learned_potential_A": [[-4.36, -0.84, 7.15], [-8.71, 5.19, 7.43], [-7.26, 4.65, 8.99], [-4.36, -0.77, 9.28], [-5.81, -1.28, 10.89], [-7.26, 4.69, 11.19], [-8.71, 4.18, 12.77], [-5.81, -1.22, 13.08], [-7.27, 5.85, 14.68], [-8.71, 4.23, 14.98], [-5.8, -0.07, 16.54], [-7.26, 5.89, 16.92], [-8.72, 5.35, 18.57], [-10.22, 3.68, 18.7], [-5.81, 2.94, 7.15], [-7.26, 1.4, 7.43], [-5.81, 0.86, 8.99], [-5.81, 3.02, 9.28], [-7.26, 2.51, 10.89], [-5.81, 0.9, 11.19], [-7.26, 0.39, 12.77], [-7.26, 2.57, 13.08], [-5.81, 2.06, 14.66], [-7.26, 0.44, 14.97], [-7.27, 3.73, 16.55], [-5.81, 2.1, 16.88], [-7.27, 1.59, 18.48], [-8.71, -0.01, 18.74], [-4.36, 6.73, 7.15], [-5.81, 5.19, 7.43], [-4.36, 4.65, 8.99], [-4.36, 6.81, 9.28], [-5.81, 6.3, 10.89], [-4.36, 4.69, 11.19], [-5.81, 4.18, 12.77], [-5.81, 6.35, 13.08], [-4.37, 5.84, 14.66], [-5.82, 4.23, 14.98], [-2.91, -0.07, 16.52], [-4.39, 5.88, 16.87], [-5.81, 5.37, 18.55], [-7.28, 3.67, 18.74], [-2.91, 2.94, 7.15], [-4.36, 1.4, 7.43], [-2.91, 0.86, 8.99], [-2.91, 3.02, 9.28], [-4.36, 2.51, 10.89], [-2.9, 0.9, 11.19], [-4.36, 0.39, 12.77], [-4.36, 2.57, 13.08], [-2.91, 2.06, 14.65], [-4.36, 0.44, 14.97], [-4.37, 3.72, 16.54], [-2.89, 2.1, 16.85], [-4.32, 1.6, 18.43], [-5.78, 0.07, 18.7], [-11.62, 2.94, 7.15], [-2.9, 5.19, 7.43], [-11.62, 0.86, 8.99], [-11.62, 3.02, 9.28], [-2.91, 6.3, 10.89], [-11.62, 0.9, 11.19], [-2.9, 4.18, 12.77], [-2.9, 6.35, 13.08], [-11.62, 2.05, 14.65], [-2.91, 4.23, 14.97], [-2.91, 7.5, 16.46], [-11.65, 2.08, 16.86], [-2.96, 5.36, 18.45], [-4.31, 3.7, 18.71], [-10.17, -0.84, 7.15], [-1.45, 1.4, 7.43], [-10.17, -2.93, 8.99], [-10.17, -0.77, 9.28], [-1.45, 2.51, 10.89], [-10.17, -2.89, 11.19], [-1.45, 0.39, 12.77], [-1.45, 2.57, 13.08], [-10.16, -1.73, 14.65], [-1.46, 0.44, 14.96], [-1.45, 3.72, 16.54], [-10.14, -1.68, 16.86], [-1.43, 1.62, 18.38], [-2.9, 0.02, 18.71], [-8.72, 2.94, 7.15], [-10.17, 1.4, 7.43], [-8.72, 0.86, 8.99], [-8.72, 3.02, 9.28], [-10.17, 2.51, 10.89], [-8.71, 0.9, 11.19], [-10.17, 0.39, 12.77], [-10.17, 2.57, 13.08], [-8.71, 2.06, 14.66], [-10.16, 0.44, 14.97], [-10.17, 3.72, 16.5], [-8.72, 2.09, 16.87], [-10.2, 1.55, 18.37], [-1.45, 3.73, 18.79], [-7.26, -0.84, 7.15], [-8.71, -2.39, 7.43], [-10.17, 4.65, 8.99], [-7.26, -0.77, 9.28], [-8.72, -1.28, 10.89], [-10.17, 4.69, 11.19], [-11.62, 4.18, 12.77], [-8.71, -1.22, 13.08], [-7.26, -1.73, 14.67], [-11.62, 4.23, 14.96], [-8.7, -0.07, 16.53], [-7.24, -1.69, 16.91], [-8.7, -2.19, 18.46], [-2.92, 7.53, 18.61], [-3.32, -0.44, 33.17], [-2.63, 5.15, 33.17], [-10.59, -0.46, 32.74], [-2.95, 2.35, 32.55], [-0.55, -0.09, 31.8], [-5.36, 4.81, 31.8], [-3.4, -0.18, 30.26], [-2.51, 4.9, 30.27], [-4.59, 2.59, 30.28], [-1.32, 2.13, 30.28], [-12.04, 3.31, 30.24], [-4.41, 6.15, 30.24], [-5.36, 4.81, 28.66], [-0.55, -0.09, 28.66], [-10.59, -0.48, 27.89], [-2.96, 2.37, 27.96], [-2.58, 5.1, 27.44], [-3.33, -0.37, 27.44], [-4.8, 3.42, 26.06], [-1.14, 1.3, 26.06], [-12.04, 3.32, 25.61], [-4.41, 6.14, 25.53], [-2.05, 3.72, 24.88], [-3.91, 0.95, 24.79], [-4.85, 3.52, 23.39], [-1.12, 1.13, 23.26], [-5.96, 6.34, 23.05], [-2.95, 5.95, 23.17], [-10.72, -0.44, 23.36], [-3.02, 2.33, 23.27], [-4.08, 1.19, 21.46], [-2.17, 3.74, 21.74], [-11.95, 3.68, 21.04], [-4.22, 5.94, 20.51], [-1.33, 1.38, 20.44], [-5.79, 3.64, 20.91], [-8.4, -2.34, 33.17], [-7.72, 3.26, 33.17], [-5.5, 1.43, 32.74], [-8.03, 0.46, 32.55], [-5.64, -1.98, 31.8], [-10.45, 2.91, 31.8], [-8.49, -2.07, 30.26], [-7.59, 3.0, 30.27], [-9.68, 0.69, 30.28], [-6.4, 0.24, 30.28], [-6.95, 5.2, 30.24], [-9.5, 4.25, 30.24], [-10.45, 2.92, 28.66], [-5.63, -1.98, 28.66], [-5.5, 1.41, 27.89], [-8.05, 0.47, 27.96], [-7.66, 3.2, 27.44], [-8.42, -2.26, 27.44], [-9.88, 1.52, 26.06], [-6.22, -0.59, 26.06], [-6.96, 5.21, 25.61], [-9.49, 4.25, 25.53], [-7.1, 1.74, 24.73], [-9.02, -0.85, 24.85], [-9.98, 1.75, 23.27], [-6.12, -0.84, 23.17], [-8.12, -2.99, 23.32], [-7.63, 4.07, 23.31], [-5.53, 1.29, 23.18], [-8.12, 0.38, 23.19], [-9.36, -0.82, 21.73], [-7.26, 1.34, 21.32], [-4.38, -1.59, 20.46], [-9.02, 3.86, 21.17], [-7.24, -1.52, 20.2], [-10.16, 1.51, 20.45]], "relaxed_positions_A": [[-4.36, -0.84, 7.15], [-8.71, 5.19, 7.43], [-7.26, 4.65, 8.99], [-4.36, -0.77, 9.28], [-5.81, -1.28, 10.89], [-7.26, 4.69, 11.19], [-8.71, 4.18, 12.77], [-5.81, -1.22, 13.08], [-7.26, 5.85, 14.67], [-8.71, 4.24, 14.96], [-5.8, -0.06, 16.54], [-7.26, 5.9, 16.91], [-8.71, 5.37, 18.61], [-10.2, 3.71, 18.66], [-5.81, 2.94, 7.15], [-7.26, 1.4, 7.43], [-5.81, 0.86, 8.99], [-5.81, 3.02, 9.28], [-7.26, 2.51, 10.89], [-5.81, 0.9, 11.19], [-7.26, 0.39, 12.77], [-7.26, 2.57, 13.08], [-5.81, 2.06, 14.65], [-7.26, 0.44, 14.96], [-7.27, 3.74, 16.54], [-5.8, 2.12, 16.83], [-7.27, 1.58, 18.43], [-8.7, 0.01, 18.7], [-4.36, 6.73, 7.15], [-5.81, 5.19, 7.43], [-4.36, 4.65, 8.99], [-4.36, 6.81, 9.28], [-5.81, 6.3, 10.89], [-4.36, 4.69, 11.19], [-5.81, 4.18, 12.77], [-5.81, 6.35, 13.08], [-4.36, 5.85, 14.66], [-5.82, 4.24, 14.96], [-2.91, -0.06, 16.52], [-4.38, 5.9, 16.87], [-5.8, 5.41, 18.57], [-7.28, 3.69, 18.69], [-2.91, 2.94, 7.15], [-4.36, 1.4, 7.43], [-2.91, 0.86, 8.99], [-2.91, 3.02, 9.28], [-4.36, 2.51, 10.89], [-2.9, 0.9, 11.19], [-4.36, 0.39, 12.77], [-4.36, 2.57, 13.08], [-2.91, 2.06, 14.64], [-4.36, 0.44, 14.96], [-4.37, 3.74, 16.53], [-2.89, 2.12, 16.83], [-4.33, 1.63, 18.37], [-5.78, 0.11, 18.67], [-11.62, 2.94, 7.15], [-2.9, 5.19, 7.43], [-11.62, 0.86, 8.99], [-11.62, 3.02, 9.28], [-2.91, 6.3, 10.89], [-11.62, 0.9, 11.19], [-2.9, 4.18, 12.77], [-2.9, 6.35, 13.08], [-11.62, 2.06, 14.65], [-2.91, 4.24, 14.96], [-2.91, 7.52, 16.46], [-11.64, 2.1, 16.85], [-2.96, 5.41, 18.45], [-4.32, 3.72, 18.68], [-10.17, -0.84, 7.15], [-1.45, 1.4, 7.43], [-10.17, -2.93, 8.99], [-10.17, -0.77, 9.28], [-1.45, 2.51, 10.89], [-10.17, -2.89, 11.19], [-1.45, 0.39, 12.77], [-1.45, 2.57, 13.08], [-10.16, -1.73, 14.65], [-1.45, 0.44, 14.95], [-1.46, 3.73, 16.54], [-10.15, -1.65, 16.85], [-1.43, 1.66, 18.37], [-2.91, 0.05, 18.64], [-8.72, 2.94, 7.15], [-10.17, 1.4, 7.43], [-8.72, 0.86, 8.99], [-8.72, 3.02, 9.28], [-10.17, 2.51, 10.89], [-8.71, 0.9, 11.19], [-10.17, 0.39, 12.77], [-10.17, 2.57, 13.08], [-8.71, 2.06, 14.65], [-10.17, 0.45, 14.96], [-10.16, 3.73, 16.5], [-8.72, 2.1, 16.84], [-10.2, 1.57, 18.36], [-1.49, 3.77, 18.75], [-7.26, -0.84, 7.15], [-8.71, -2.39, 7.43], [-10.17, 4.65, 8.99], [-7.26, -0.77, 9.28], [-8.72, -1.28, 10.89], [-10.17, 4.69, 11.19], [-11.62, 4.18, 12.77], [-8.71, -1.22, 13.08], [-7.26, -1.73, 14.67], [-11.62, 4.23, 14.95], [-8.7, -0.06, 16.53], [-7.25, -1.67, 16.88], [-8.69, -2.17, 18.46], [-2.91, 7.58, 18.58], [-3.33, -0.43, 33.2], [-2.64, 5.17, 33.21], [-10.6, -0.45, 32.78], [-2.96, 2.36, 32.58], [-0.56, -0.07, 31.83], [-5.37, 4.82, 31.83], [-3.41, -0.17, 30.3], [-2.52, 4.91, 30.3], [-4.6, 2.6, 30.31], [-1.33, 2.15, 30.31], [-12.05, 3.32, 30.28], [-4.42, 6.16, 30.28], [-5.37, 4.83, 28.69], [-0.56, -0.08, 28.69], [-10.6, -0.47, 27.92], [-2.97, 2.38, 28.0], [-2.59, 5.11, 27.47], [-3.34, -0.36, 27.47], [-4.81, 3.43, 26.09], [-1.15, 1.31, 26.09], [-12.05, 3.33, 25.65], [-4.42, 6.15, 25.56], [-2.06, 3.75, 24.91], [-3.92, 0.99, 24.84], [-4.88, 3.54, 23.38], [-1.12, 1.15, 23.28], [-5.95, 6.34, 23.07], [-2.96, 6.0, 23.18], [-10.72, -0.41, 23.38], [-3.03, 2.35, 23.28], [-4.05, 1.2, 21.54], [-2.16, 3.76, 21.8], [-11.9, 3.71, 21.02], [-4.19, 5.95, 20.47], [-1.32, 1.38, 20.43], [-5.8, 3.64, 20.87], [-8.41, -2.33, 33.2], [-7.73, 3.27, 33.21], [-5.51, 1.44, 32.78], [-8.04, 0.47, 32.58], [-5.65, -1.97, 31.83], [-10.46, 2.93, 31.83], [-8.5, -2.06, 30.3], [-7.6, 3.02, 30.3], [-9.69, 0.7, 30.31], [-6.41, 0.25, 30.31], [-6.96, 5.21, 30.28], [-9.51, 4.27, 30.28], [-10.46, 2.93, 28.69], [-5.64, -1.97, 28.69], [-5.51, 1.42, 27.92], [-8.06, 0.48, 28.0], [-7.67, 3.21, 27.47], [-8.43, -2.25, 27.47], [-9.89, 1.53, 26.09], [-6.23, -0.58, 26.09], [-6.97, 5.22, 25.65], [-9.5, 4.26, 25.56], [-7.11, 1.73, 24.78], [-9.03, -0.84, 24.87], [-9.99, 1.78, 23.29], [-6.11, -0.84, 23.22], [-8.14, -3.0, 23.35], [-7.67, 4.07, 23.37], [-5.54, 1.3, 23.23], [-8.11, 0.37, 23.21], [-9.37, -0.79, 21.77], [-7.21, 1.35, 21.45], [-4.35, -1.54, 20.46], [-8.92, 3.88, 21.11], [-7.22, -1.53, 20.16], [-10.16, 1.54, 20.43]], "largest_force_eV_per_A": 0.072}, "notes_on_the_results": {"warnings": ["The joined cell has rearranged, moving an atom of Al in Hf₅Al₃N by 1.4 Å, and another search could end elsewhere."]}, "run_times": ["structure search with the learned potential PET-MAD and D3 (184 atoms): 294 s on 16 vCPUs (AMD EPYC).", "r²SCAN+rVV10 relaxation of a slab in our DFT code, 3 runs (72 to 184 atoms): 97 to 845 s each on 16 vCPUs (AMD EPYC, Intel Xeon).", "r²SCAN+rVV10 single point of a slab in our DFT code (184 atoms): 365 s on 60 vCPUs (Intel Xeon).", "r²SCAN+rVV10 single point of a slab in our DFT code, 2 runs (72 to 112 atoms): 97 to 188 s each on 16 vCPUs (AMD EPYC, Intel Xeon)."]}